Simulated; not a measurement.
{"formula": "C18H10Cl2N2O2", "space_group": "P-1", "property": "Bader charges", "method": {"name": "r²SCAN+rVV10, with Bader's analysis of the density", "program": "our DFT code", "known_error": "In our tests on over 100 crystals, our DFT code's and VASP's mean charges of an element differed by 0.01 e in the median, and by about 0.3 e at most, in perchlorates, where our DFT code's match a calculation with all the electrons."}, "notes": ["Sites are numbered by element in the order of the structure's list, and are given only where an element's atoms differ by 0.05 e or more.", "A Bader charge is not an oxidation state: in a salt it's usually smaller, and in an alloy it also counts how the atoms share the space.", "Our own script averages the atoms' charges, and gives any maximum of the density on a bond between two like atoms of a non-metal or metalloid to those atoms."], "caution": "The crystal's structure or ground state is in some doubt; see the notes after the results.", "structure": {"cell": {"a": 3.686, "b": 6.735, "c": 14.34, "alpha": 99.08, "beta": 96.95, "gamma": 97.33}, "sites": [["C", "2i", 0.0595, 0.4294, 0.2467], ["C", "2i", 0.0732, 0.3924, 0.8849], ["C", "2i", 0.0999, 0.5683, 0.8454], ["C", "2i", 0.1249, 0.7858, 0.1698], ["C", "2i", 0.2099, 0.2601, 0.4576], ["C", "2i", 0.2606, 0.6103, 0.3012], ["C", "2i", 0.2938, 0.7885, 0.2617], ["C", "2i", 0.3903, 0.4617, 0.4547], ["C", "2i", 0.4263, 0.6095, 0.3977], ["H", "2i", 0.0289, 0.2911, 0.2766], ["H", "2i", 0.146, 0.9239, 0.1399], ["H", "2i", 0.2064, 0.3937, 0.9566], ["H", "2i", 0.2351, 0.0963, 0.5723], ["H", "2i", 0.4469, 0.9294, 0.3026], ["O", "2i", 0.012, 0.866, 0.6012], ["N", "2i", 0.3391, 0.2256, 0.5486], ["Cl", "2i", 0.3429, 0.7927, 0.9142]], "relaxed_in": "r²SCAN+rVV10", "starting_structure": "a measured one from the Crystallography Open Database"}, "values": {"mean_charges_e": {"C": 0.21, "H": 0.18, "O": -1.24, "N": -1.31, "Cl": -0.26}, "charges_of_unlike_sites_e": {"C1": 0.01, "C2": 0.01, "C3": 0.03, "C4": -0.01, "C5": 1.42, "C6": 0.02, "C7": -0.02, "C8": -0.02, "C9": 0.45, "H1": 0.13, "H2": 0.08, "H3": 0.08, "H4": 0.53, "H5": 0.09}, "mean_basin_volumes_Å3": {"C": 9.5, "H": 5.2, "O": 17.1, "N": 13.2, "Cl": 29.4}}, "ground_state": {"method": "r²SCAN+rVV10", "program": "our DFT code", "energy_above_hull_meV_per_atom": 276, "magnetic_order": "none"}, "notes_on_the_results": {"notes": ["The remaining notes are on the crystal's structure and ground state.", "In our tests on crystals of molecules, so narrow a gap in r²SCAN+rVV10 was typically 25 to 40% narrower than HSE06's, which may itself be too narrow."]}, "run_times": {"this_property": ["Our DFT code, r²SCAN+rVV10 single point with Bader charges (34 atoms, 120 k-points): 22 s on 16 vCPUs (AMD EPYC)."]}}